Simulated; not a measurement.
{"formula": "NiPtF6", "space_group": "R-3", "property": "refractive index and optical absorption", "method": {"name": "r²SCAN+U by independent particles, moved to HSE06's gap, without excitons, local fields, phonons or spin–orbit coupling", "program": "dft", "known_error": "We have no test on magnets, and in our tests on 54 other crystals with direct gaps over 1.2 eV, it missed the refractive index measured below the gap by 3% on average."}, "notes": ["In a magnet one shift for all transitions is crude, and those within an ion's own shell, which colour many such crystals, are missing. If p, d or f levels of Pt form a band edge, spin–orbit coupling mixes them, which can brighten a weak or forbidden transition, though not one that parity forbids.", "Spin–orbit coupling, which is left out, narrows the band gap by an estimated 0.19 eV, and may move the onsets by as much.", "The onsets share the error of HSE06's gap. In our tests on 44 magnetic insulators of 3d metals, HSE06 missed the measured gap, mostly an edge of absorption, by 0.7 eV on average, and was usually too wide.", "Coordinates of k are in the reciprocal axes of the conventional cell.", "The remaining notes are on the crystal's structure and ground state.", "In our tests on five chlorides and bromides, the gap in r²SCAN with a U was up to 1.5 eV too narrow. We have tested no fluoride, whose gap may be several eV too narrow.", "With spin–orbit coupling a gap in r²SCAN+U is usually too narrow, so it needn't be nearer the real one than the gap without.", "r²SCAN+U can choose the wrong magnetic order, or give one to a crystal that really has none."], "values": {"refractive_index_at_long_wavelengths": 1.75, "electronic_permittivity": 3.07, "refractive_index_at_589_nm": 1.79, "refractive_index_at_589_nm_by_polarisation": {"across c": 1.78, "along c": 1.8}, "birefringence_at_long_wavelengths": 0.022, "birefringence_at_589_nm": 0.026, "abbe_number": 31, "onset_of_direct_absorption_at_1_per_μm_eV": 4.58, "onset_above_band_gap_eV": 0.2, "onset_of_direct_absorption_at_10_per_μm_eV": 4.81, "direct_absorption_at_589_nm_per_μm": 0, "efficiency_of_an_ideal_solar_cell_0.5_μm_thick_by_direct_absorption_percent": 0.0}, "structure": {"cell": {"a": 4.923, "c": 13.672}, "sites": [["Ni", "3a", 0, 0, 0], ["Pt", "3b", 0, 0, 0.5], ["F", "18f", 0.0062, 0.3499, 0.2492]], "relaxed_in": "r²SCAN+U (U = 2.4 eV on Ni)", "starting_structure": "a measured one from the Crystallography Open Database"}, "ground_state": {"method": "r²SCAN+U", "program": "dft", "energy_above_hull_meV_per_atom": 0, "magnetic_order": "ferromagnetic"}, "notes_on_the_results": {"notes": ["Every transition is moved up by 1.60 eV, which makes the least direct gap 4.38 eV, as in HSE06. That is also its band gap, to within 0.02 eV.", "The transition across r²SCAN+U's least direct gap, at the zone-boundary point k = (0, 0.5, 1), is forbidden or nearly so: its Kane energy 2|p|²/m is under 0.01 eV. No transition at that point up to 3.0 eV higher has a mean Kane energy of 1 eV.", "The polarisations' onsets lie close together: their spread, from where one reaches 1 per μm to where all do, is 0.03 eV.", "Up to 11 eV, the mean ε₂, smoothed, has 5 peaks, of which the lowest in energy and the most prominent are 1.5 at 4.9 eV, 3.0 at 5.9 eV, 3.5 at 7.4 eV and 6.0 at 9.1 eV."]}, "run_times": {"this_property": ["HSE06 single point with band energies (8 atoms, 81 k-points, bands at 1 k-point, spin-polarised): 37 s on 16 vCPUs (AMD EPYC).", "r²SCAN+U single point with independent-particle optics, 2 runs (8 atoms, 8×8×8 k-mesh, spin-polarised): 36 s (1 k-point for the optics, 23 empty bands) and 15 min (33 empty bands) on 4 vCPUs (AMD EPYC).", "Together these used 74 vCPU-minutes."]}}